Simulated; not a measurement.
{"formula": "Sc3MnPt4", "space_group": "P4/mmm", "property": "magnetic moments under pressure", "method": {"name": "r²SCAN, from cells of slightly less and more volume with the shape and atoms relaxed, at 0 K", "program": "dft", "known_error": "In our tests of r²SCAN on three strongly magnetic metals, the net moment's fall with pressure was within 12% of the measured one in two of them, but three times too small in YFe₂, and in 29 crystals whose d ln m/d ln V was 1 or more, another meta-GGA found no magnetic order in half, and typically differed by a factor of two in the rest."}, "notes": ["The values leave out spin–orbit coupling.", "The remaining notes are on the crystal's structure and ground state.", "r²SCAN can give a metal moments that are too large, or that the real one lacks, and can choose the wrong order."], "caution": "The crystal's structure or ground state is in some doubt; see the notes after the results.", "structure": {"cell": {"a": 3.291, "c": 12.588}, "sites": [["Sc", "1a", 0, 0, 0], ["Sc", "2g", 0, 0, 0.2601], ["Mn", "1b", 0, 0, 0.5], ["Pt", "2h", 0.5, 0.5, 0.1296], ["Pt", "2h", 0.5, 0.5, 0.3842]], "relaxed_in": "r²SCAN", "starting_structure": "a calculated one from the Alexandria database"}, "values": {"log_moment_slope_with_log_volume": 0.29, "hydrostatic_bulk_modulus_GPa": 153}, "ground_state": {"method": "r²SCAN", "program": "dft", "energy_above_hull_meV_per_atom": 30, "magnetic_order": "antiferromagnetic"}, "notes_on_the_results": {"notes": ["With 2% less and more volume (steps of 0.02 in ln V), and the shape and atoms relaxed, in the same magnetic order, the pressure changes by +3.20 and −2.92 GPa, which is a bulk modulus of 153 GPa. Each 1% of volume changes a by 0.29% and c by 0.41%.", "The integral of the spin density's size, which is 0.61 μB per atom, changes by −0.59% when squeezed and by +0.58% when stretched, so d ln m/d ln V is 0.29.", "The remaining notes are on the crystal's structure and ground state.", "In its magnetic order, a distortion strains the crystal by up to 1.0%, which is averaged out in the structure that is given."]}, "run_times": {"this_property": ["r²SCAN relaxation in a fixed cell, 8 runs (32 atoms, 208 k-points, spin-polarised): from 92 s (2 steps) to 2.5 min (3 steps) on 16 vCPUs (AMD EPYC), summing to 16 min."]}}